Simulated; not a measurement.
{"step": "a step that breaks O266–H268 and forms Ga137–Cl267, which the search gave in place of Ga• + HCl → Ga–Cl + H", "site": "a dangling bond on Ga, backed by three N", "place": "0.7 Å into the GaN from interface 1, the Ga face, (0001), of GaN under SiO₂", "stack": "SiO₂ on the polar faces of GaN", "model": "The clean cell has 266 atoms and is 11.5 × 11.5 Å in the plane. It repeats 12 Å of GaN and 13 Å of amorphous SiO₂, with no vacuum. In the plane the GaN has r²SCAN's lattice constant (a = 3.184 Å). The film is one small, fully bonded network of about 2.3 g/cm³, which stands in for the glass. Interface 1 has 12 Ga–O bonds to the film. Interface 2 has seven N–Si and four N–Ga bonds to the film, with four Ga atoms in the film beside it. Both faces' bonding was chosen by counting electrons, to fill every bond and to offset the crystal's polarisation. The cell has one threefold Ga atom and three threefold O atoms. The cell is one of 48 networks that were annealed by switching bonds under a model of springs, with six H atoms on chosen sorts of site. The learned potential PET-MAD relaxed the lowest, and r²SCAN chose among eight for a low energy, a clean gap, a small field in the channel and a usual density. The cell was aged until 47 anneals and pushes with PET-MAD proposed nothing that r²SCAN put 0.01 eV lower. r²SCAN then relaxed its atoms and its period. A real interface has many local structures, and this is only one.", "method": "Plane-wave PAW DFT in our DFT code, with waves that fade out about a cutoff of 510 eV and end at 561, the one k-point (¼, ¼, ¼) and 0.01 eV of Gaussian smearing. A model of springs sketched routes for this step, with its possible partners and the sides from which they meet. PET-MAD and another learned potential followed those, and proposed 3 routes. The meta-GGA r²SCAN took a single point at each one's top, and relaxed the ends of each, with all atoms free in a fixed lattice. It ran a climbing-image nudged elastic band of five inner images on 2 of them, and the one with about the lowest top is given, with a preference for the named bonds and for low ends. The screened hybrid HSE06 then relaxed that route's ends and band again. The values in the double range-separated hybrid HISS and the long-range corrected hybrid LC-ωPBE are single points on HSE06's structures. The values in r²SCAN+rVV10 and the GGA RPBE are single points on r²SCAN's structures. The periodic images of each stage's fitted dipole are removed by this study's own model of layered dielectrics. Every functional's start, top and end were solved with a search for lower electronic states. This is one step at one site of one model, and another mechanism can be lower. The energies have no vibrations, tunnelling or temperature.", "known_errors": "Against 10 measured activation energies of H₂'s reaction with dangling bonds and of the H's loss, with zero-point terms, HSE06 was 0.35 eV off on average (16% of their size). That missed our marks, but beat predicting no change between like cases. The others' mean misses were: HISS 0.36 eV (17%), r²SCAN 0.39 eV (18%). At the Si and Ge of a channel, its barriers counted from H₂ in the gas were on average 0.33 eV too low (21%), and its energies to free an H atom 0.48 eV too high (18%). Some of the measured barriers count from H₂ dissolved in the oxide, which could move that first error by 0.1 eV (6%) either way. Those are all in Si, SiGe, SiC or SiO₂, and no other material's, passivant's or step's energy was checked. In 162 cases drawn at random, a wider search from another seed found a top over 0.1 eV lower in r²SCAN for 11, by up to 1.05 eV (65% of its barrier). In 124 cases, VASP's r²SCAN barrier on the same structures differed by 0.01 eV on average (0.9%). A site alone was relaxed once from the clean stack's structure, with no search for lower forms. ", "notes": ["The path was begun for the named step, so a more direct one between these ends can be much lower.", "In HSE06 and r²SCAN the step between the relaxed ends differs from its name, as Cl267–H268 is parted at both ends.", "In HSE06 the program warned that an end may lie above its minimum, which would make the barrier from it too low.", "In HSE06 the end lies under 0.03 eV below the top, and so is hardly a minimum.", "In r²SCAN the program warned that the band's barrier is doubtful.", "In r²SCAN no point of the path is higher than its end, which stands for the top.", "In r²SCAN another route's end, with the products placed otherwise, lies 0.79 eV under this one's, so the barrier from there is that much higher.", "In HISS the top's final energy lies 0.04 eV under an end's, which stands for it.", "In LC-ωPBE the top's final energy lies 0.03 eV under an end's, which stands for it."], "conventions": "The reaction energy is the end's less the start's. Each is this route's own local minimum, with the reactants or the products side by side, and their lowest form can lie well under it. Atoms keep their numbers in the clean stack, but for added ones and the site's own H, which follow those, and z runs across the layers. Each near atom is given in one periodic image, so a bond may cross the cell's edge. An IAO charge is an atom's charge in our DFT code's intrinsic atomic orbitals.", "bonds_in_HSE06": {"broken": ["O266–H268"], "formed": ["Ga137–Cl267"]}, "barrier_eV": {"HSE06": 1.01, "HISS": 1.06, "LC-ωPBE": 1.0, "r²SCAN": 0.89, "r²SCAN+rVV10": 0.88, "RPBE": 1.04}, "reverse_barrier_eV": {"HSE06": 0.01, "HISS": 0.0, "LC-ωPBE": 0.0, "r²SCAN": 0.0, "r²SCAN+rVV10": 0.0, "RPBE": 0.0}, "reaction_energy_eV": {"HSE06": 1.0, "HISS": 1.06, "LC-ωPBE": 1.0, "r²SCAN": 0.89, "r²SCAN+rVV10": 0.88, "RPBE": 1.04}, "eV over the neutral dangling bond alone and HCl in the gas": {"start": {"HSE06": -0.14, "HISS": -0.3, "LC-ωPBE": -0.24, "r²SCAN": -0.37, "r²SCAN+rVV10": -0.68, "RPBE": 0.49}, "top": {"HSE06": 0.86, "HISS": 0.76, "LC-ωPBE": 0.76, "r²SCAN": 0.53, "r²SCAN+rVV10": 0.2, "RPBE": 1.53}, "end": {"HSE06": 0.85, "HISS": 0.76, "LC-ωPBE": 0.76, "r²SCAN": 0.53, "r²SCAN+rVV10": 0.2, "RPBE": 1.53}}, "agreement_of_the_functionals": {"spread_of_the_barrier": "0.18 eV, or 18% of HSE06's barrier", "all_give_the_reaction_energy_one_sign": true}, "paths": {"HSE06": {"distance_along_it_angstrom": [0.0, 0.98, 3.73, 4.93, 6.47, 8.86, 9.54], "uncorrected_energy_eV": [0.0, 0.43, 0.28, 0.48, 0.97, 1.0, 0.99], "lengths_angstrom": {"Ga137–Cl267": [3.06, 3.28, 2.71, 2.65, 2.63, 2.54, 2.44], "Ga138–Cl267": [3.45, 3.61, 3.11, 3.15, 3.14, 3.14, 3.15], "O266–H268": [1.02, 1.75, 2.7, 3.43, 3.62, 4.87, 4.97], "Cl267–H268": [1.81, 1.33, 3.17, 3.46, 2.94, 3.02, 2.95]}}, "r²SCAN": {"distance_along_it_angstrom": [0.0, 0.92, 2.24, 3.24, 4.63, 5.91, 7.39], "uncorrected_energy_eV": [0.0, 0.39, 0.27, 0.39, 0.83, 0.84, 0.88], "lengths_angstrom": {"Ga137–Cl267": [3.06, 3.27, 3.04, 2.75, 2.63, 2.63, 2.52], "Ga138–Cl267": [3.47, 3.61, 3.25, 3.19, 3.15, 3.19, 3.16], "O266–H268": [1.03, 1.75, 2.42, 2.57, 3.51, 4.09, 4.9], "Cl267–H268": [1.8, 1.33, 1.76, 2.59, 2.93, 2.76, 3.01]}}}, "hydrogen's_vibrations_in_r²SCAN": {"moving_atoms_with_all_others_held": ["H268"], "harmonic_modes_per_cm": {"start": [654, 1310, 2540], "top": [206, 421, 612], "end": [206, 421, 612]}, "zero_point_energy_to_add_eV": {"barrier": {"H": -0.202, "D": -0.143}, "reverse_barrier": {"H": 0.0, "D": 0.0}, "reaction_energy": {"H": -0.202, "D": -0.143}}}, "rates": {"about": "Estimates as (kT/h) exp(−barrier/kT), with any zero-point term above, and with no entropy or tunnelling. They are for atoms that already lie as at that end, so the supply of a reactant isn't in them. A barrier under 0.15 eV has none, nor has a path with no top between its ends, or an end that is held or that lies over a dip. The isotope ratio is from the harmonic partition functions of the modes above. An error of 0.1 eV is a factor of 18 at 125 °C, and of 6 at 400 °C.", "forward at 125 °C": {"log10_per_second": {"HSE06": 2.7, "HISS": 2.1, "LC-ωPBE": 2.8}, "spread_in_decades": 0.7}, "forward at 400 °C": {"log10_per_second": {"HSE06": 7.1, "HISS": 6.7, "LC-ωPBE": 7.2}, "spread_in_decades": 0.5}}, "electrons_in_HSE06": {"gap of GaN, eV": 3.21, "start": {"iao_charges": {"Cl267": -0.23, "H268": 0.37, "Ga138": 0.57}, "hirshfeld_spins": {"Ga138": 0.52}, "localised orbitals over the valence edge of GaN": [{"eV": 2.26, "spin": "up", "filling": 1.0, "largest_shares": {"Ga138": 0.48, "N125": 0.09, "N122": 0.08}}, {"eV": 4.45, "spin": "down", "filling": 0.0, "largest_shares": {"Ga138": 0.27, "N125": 0.05, "N122": 0.04}}]}, "top": {"iao_charges": {"Cl267": -0.15, "H268": 0.06, "Ga138": 0.95}, "hirshfeld_spins": {"H268": 0.51, "O238": 0.11}, "localised orbitals over the valence edge of GaN": [{"eV": 2.9, "spin": "down", "filling": 0.0, "largest_shares": {"H268": 0.5, "O238": 0.08}}]}, "end": {"iao_charges": {"Cl267": -0.14, "H268": 0.04, "Ga138": 0.95}, "hirshfeld_spins": {"H268": 0.39, "O238": 0.22, "Ga136": 0.09}, "localised orbitals over the valence edge of GaN": [{"eV": 0.23, "spin": "up", "filling": 1.0, "largest_shares": {"H268": 0.36, "O238": 0.23, "N129": 0.07, "Cl267": 0.06}}, {"eV": 3.05, "spin": "down", "filling": 0.0, "largest_shares": {"H268": 0.41, "O238": 0.16, "Ga136": 0.06}}]}}, "ends_in_HSE06": {"start": [{"atom": "Cl267", "bonds_angstrom": {"Ga136": 2.291}}, {"atom": "H268", "bonds_angstrom": {"O266": 1.015}}, {"atom": "Ga138", "bonds_angstrom": {"N125": 1.97, "N122": 1.99, "N124": 1.993}, "bond_angles_degrees": [104.3, 105.8, 110.0]}], "end": [{"atom": "Cl267", "bonds_angstrom": {"Ga136": 2.337, "Ga137": 2.441}, "bond_angles_degrees": [80.9]}, {"atom": "H268", "bonds_angstrom": {}}, {"atom": "Ga138", "bonds_angstrom": {"N124": 1.869, "N122": 1.88, "N125": 1.88}, "bond_angles_degrees": [115.1, 116.2, 119.2]}]}, "near_atoms_in_HSE06_angstrom": {"start": {"H268": [3.51, -0.71, 1.48], "O238": [-1.86, -1.21, 0.33], "Ga148": [0.4, 1.7, -1.54], "O242": [-0.62, 1.09, 1.87], "Ga145": [-1.76, -0.77, -1.42], "Ga136": [1.37, -1.48, -1.5], "N122": [1.72, 0.35, -2.01], "N130": [-1.35, 1.04, -2.04], "O228": [-0.24, -1.5, 2.34], "Si185": [-1.12, -2.33, 1.22], "N129": [-0.38, -1.97, -2.12], "Cl267": [2.29, -1.71, 0.58], "O153": [-0.23, -3.31, 0.29], "O226": [1.67, 0.38, 2.7], "Ga138": [3.52, 0.87, -1.34], "Si198": [3.13, 1.01, 2.85], "N121": [2.67, -2.82, -2.07], "O259": [3.49, 2.39, 2.16], "Ga141": [2.66, 3.85, -1.38], "O266": [4.14, -0.18, 2.07], "Ga137": [4.42, -2.17, -1.57], "Ga140": [-4.98, -0.04, -1.43], "N125": [4.01, 2.64, -2.06], "N124": [4.76, -0.43, -2.2], "O151": [5.73, -0.98, 0.09], "N93": [3.51, 0.86, -4.67], "Si191": [5.78, -0.69, 1.66], "Ga110": [3.99, 2.62, -3.98], "O245": [-5.43, -1.92, 2.64], "Ga143": [-5.8, 3.13, -1.17]}, "top, those over 0.1 Å from the start": {"H268": [0.0, 0.0, 0.0], "Si185": [-1.01, -2.3, 1.2], "Cl267": [2.67, -1.35, 0.37], "O153": [-0.06, -3.18, 0.21], "Ga138": [3.47, 0.83, -1.75], "Si198": [3.24, 0.94, 2.83], "O266": [4.33, -0.07, 2.22], "Ga137": [4.35, -2.14, -1.37]}, "end, those over 0.1 Å from the start": {"H268": [-0.01, -0.54, -0.06], "O238": [-1.68, -1.13, 0.32], "Ga136": [1.26, -1.52, -1.39], "O228": [-0.1, -1.49, 2.34], "Si185": [-0.95, -2.31, 1.2], "Cl267": [2.78, -1.4, 0.38], "O153": [-0.03, -3.18, 0.18], "O226": [1.77, 0.36, 2.64], "Ga138": [3.46, 0.82, -1.75], "Si198": [3.26, 0.96, 2.83], "O266": [4.37, -0.04, 2.23], "Ga137": [4.3, -2.15, -1.38], "Si191": [5.79, -0.6, 1.71], "O245": [-5.32, -1.9, 2.61]}}, "other_routes_in_r²SCAN": ["Its top lies 0.09 eV over the given one's, and in it Cl267–H268 doesn't change as named."], "run_times": ["r²SCAN relaxation in our DFT code (266 atoms): 59 s on 16 vCPUs (AMD EPYC).", "r²SCAN single point with a search for lower states in our DFT code, 5 runs (265 to 267 atoms): 203 to 377 s each on 16 vCPUs (AMD EPYC, Intel Xeon, Intel Xeon 6975P-C).", "sketches of the reaction's routes from a model of springs: 4 s on 2 vCPUs (AMD EPYC).", "searches for saddles and their ends with a learned potential, and not DFT (267 atoms): 151 s on one shared H100.", "r²SCAN single point in our DFT code, 3 runs (267 atoms): 108 to 200 s each on 16 vCPUs (AMD EPYC, Intel Xeon).", "r²SCAN relaxation of a reaction's end in our DFT code, 8 runs (265 to 267 atoms): 158 to 885 s each on 16 vCPUs (AMD EPYC, Intel Xeon).", "search of the reaction's routes with the learned potential PET-MAD (267 atoms): 699 s on 16 vCPUs (AMD EPYC).", "r²SCAN elastic band in our DFT code, 2 runs (267 atoms): 7,270 to 7,444 s each on 32 vCPUs (AMD EPYC, Intel Xeon).", "HSE06 relaxation in our DFT code (266 atoms): 371 s on 16 vCPUs (AMD EPYC).", "HSE06 single point with a search for lower states in our DFT code, 2 runs (265 to 266 atoms): 35 to 41 s each on one H200.", "HSE06 relaxation of a reaction's end in our DFT code (267 atoms): 1,392 s on 32 vCPUs (Intel Xeon).", "HSE06 relaxation of a reaction's end in our DFT code (267 atoms): 38 s on one H100.", "HSE06 elastic band in our DFT code (267 atoms): 509 s on one H100.", "HSE06 single point with a search for lower states in our DFT code, 4 runs (266 to 267 atoms): 885 to 1,978 s each on 32 vCPUs (AMD EPYC, AMD EPYC 9755, Intel Xeon).", "HSE06 relaxation of a reaction's end in our DFT code (265 atoms): 22 s on one H200.", "HSE06 relaxation of a reaction's end in our DFT code (266 atoms): 808 s on 16 vCPUs (AMD EPYC).", "HISS single point with a search for lower states in our DFT code, 4 runs (266 to 267 atoms): 1,089 to 2,125 s each on 32 vCPUs (AMD EPYC, AMD EPYC 9755, Intel Xeon).", "HISS single point with a search for lower states in our DFT code, 2 runs (265 to 266 atoms): 51 to 93 s each on one H200.", "RPBE single point with a search for lower states in our DFT code, 5 runs (265 to 267 atoms): 166 to 350 s each on 16 vCPUs (AMD EPYC, Intel Xeon).", "r²SCAN+rVV10 single point with a search for lower states in our DFT code, 5 runs (265 to 267 atoms): 140 to 401 s each on 16 vCPUs (AMD EPYC, Intel Xeon).", "LC-ωPBE single point with a search for lower states in our DFT code, 4 runs (266 to 267 atoms): 2,568 to 4,863 s each on 32 vCPUs (Intel Xeon).", "LC-ωPBE single point with a search for lower states in our DFT code, 2 runs (265 to 266 atoms): 81 to 86 s each on one H200.", "r²SCAN displacements of hydrogen in our DFT code, 2 runs (267 atoms): 445 to 585 s each on 16 vCPUs (AMD EPYC, Intel Xeon 6975P-C)."]}